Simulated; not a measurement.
{"formula": "Mg2In5", "space_group": "I4/mmm", "property": "optical response and colour of a metal", "method": {"name": "r²SCAN", "program": "dft", "known_error": "In our tests on 21 metals, its reflectance near 633 nm missed the measured one by 4 percentage points in the median, but by 19 to 28 in copper, TiN and AuAl₂, and in an earlier test by 38 in VN."}, "notes": ["The spectrum is that of independent particles, without local fields or spin–orbit coupling. The free electrons' damping isn't calculated, but taken as 0.1 eV. The transitions between bands are smeared by 0.1 eV, and their lifetimes, which would smooth peaks and dips, are left out.", "A reflectance is a flat surface's at normal incidence, and the colour is that of its mirror reflection in daylight. They and ε are means over polarisations. The film is free-standing and has that mean ε, and the sunlight is AM1.5G. The sphere is far smaller than the wavelength, and a value for a range is a mean over photon energy.", "The lowest plasmon is taken as the first energy at which ε₁ rises through zero with an ε₂ under 2, or under 5 if that zero is sharp. The strongest peak of energy loss can lie far higher. Over 8 eV ε₁ often grazes zero, so the plasmon can be many eV wide, and another zero could have counted. Its energy hasn't been tested against measurement."], "caution": "The crystal's structure or ground state is in some doubt; see the notes after the results.", "values": {"unscreened_plasma_energy_of_free_electrons_eV": 4.52, "least_unscreened_plasma_energy_over_polarisations_eV": 3.64, "polarisation_of_plasmon_and_onset": "across c", "lowest_plasmon_eV": 11.36, "interband_onset_eV": null, "reflectance_percent": {"450 nm": 78, "550 nm": 75, "633 nm": 74, "650 nm": 74}, "permittivity_at_633_nm": {"ε1": -21, "ε2": 42}, "interband_ε2": {"0.5 eV": 62, "0.75 eV": 59, "1 eV": 60, "1.25 eV": 44, "1.5 eV": 61, "2 eV": 40, "3 eV": 12, "5 eV": 1.9}, "plasmonic_quality_−ε1/ε2_at_633_nm": 0.51, "colour_CIELAB": {"L*": 90, "a*": 0, "b*": -2, "C*": 2}, "sunlight_absorbed_by_an_opaque_piece_percent": 27, "daylight_through_a_10_nm_film_percent": 10, "width_of_hyperbolic_range_eV": 0.0, "absorption_of_a_small_sphere_in_water_um2_per_um3": {"400 to 700 nm": 7.0, "700 to 1350 nm": 2.4}, "mean_interband_ε2_from_800_to_2500_nm": 56}, "structure": {"cell": {"a": 9.481, "c": 7.889}, "sites": [["Mg", "8h", 0.2037, 0.2037, 0], ["In", "4e", 0, 0, 0.1906], ["In", "16n", 0, 0.2929, 0.316]], "relaxed_in": "r²SCAN", "starting_structure": "a calculated one from the Alexandria database"}, "ground_state": {"method": "r²SCAN", "program": "dft", "energy_above_hull_meV_per_atom": 11, "magnetic_order": "none"}, "notes_on_the_results": {"notes": ["The free electrons' plasma energy is 4.52 eV (4.9 across c and 3.6 along c). The plasmon is given for light polarised across c, where the crystal conducts best. That polarisation's ε₁ first rises through zero at 0.75 eV, but with an ε₂ of 69 that is too damped to count as a plasmon. The lowest zero that is sharp, or has little loss, is the plasmon at 11.36 eV.", "Up to 8 eV, the mean ε₂ of the transitions between bands has a local peak of 62 at 1.6 eV. For light polarised across c, the ε₂ of the transitions between bands is already over 1 at 0.3 eV, the lowest energy that is looked at, so no onset is given. A clear window, in which it stays under 1 just above the plasmon, is looked for only where the plasmon lies under 5 eV.", "The absorption of a small sphere of it in water has no strong, clear peak between 0.5 and 5 eV, but rises to 102 μm² per μm³ by 5 eV. The sphere's plasmon needs ε₁ near −3.5 and a small ε₂.", "From 0.91 eV to 1.36 eV, ε₁ is negative for one polarisation and positive for another, and that is the widest of several such stretches. But to count as hyperbolic it has to be larger in size than ε₂ in both, and no such range is 0.05 eV wide. Within that stretch it comes nearest at 1.16 eV, where ε is −15 + 57i across c and 24 + 35i along c.", "The remaining notes are on the crystal's structure and ground state.", "The crystal lies 11 meV per atom above another structure of this formula, one built by analogy with a form of Ti₂In₅, in space group P4/mbm."]}, "run_times": {"this_property": ["r²SCAN single point with independent-particle optics (14 atoms, 192 k-points, 185 bands, k·p interpolation between the k-points): 3.4 min on 4 vCPUs (Intel Xeon)."]}}